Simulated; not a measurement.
{"formula": "Ag2CdSnSe2S2", "space_group": "Fmm2", "property": "shifts of the vibrations at Γ with pressure", "method": {"name": "harmonic modes at Γ, from force constants by displacements in r²SCAN+rVV10, in cells with 1% less and more volume, with the shape and atoms relaxed", "program": "The DFT code, with our own scripts for the modes and their slopes", "known_error": "In our tests on 14 insulators without moments, half of 62 measured slopes, all under 10 cm⁻¹ per GPa, were met within 0.4, and nine in ten within 1.1."}, "notes": ["A Grüneisen parameter is −d ln ν/d ln V, and a slope is that times the frequency over the bulk modulus, both at zero pressure and 0 K.", "Under 50 cm⁻¹ neither a Grüneisen parameter nor a slope counts as a value, since a small error in the forces can change them much.", "In our tests, two codes' Grüneisen parameters differed by up to 0.15 for lines above 170 cm⁻¹, and mostly by up to 0.4 for those from 90 to 150, and none under 90 was compared. For a line near 90 cm⁻¹ that pressure softens fast, they were −5.9 and −4.4.", "Polar modes are taken at their transverse frequencies.", "The values leave out spin–orbit coupling.", "The remaining notes are on the crystal's structure and ground state.", "r²SCAN+rVV10 puts Cu's and Ag's filled d levels too high, so such a compound's gap is typically 0.6 to 1.1 eV too narrow, and can close."], "values": {"highest_mode_slope_cm-1_per_GPa": 7.1, "highest_mode_gruneisen_parameter": 1.24, "least_gruneisen_parameter_of_modes_from_50_cm-1": -1.0, "modes": [{"frequency_cm-1": 22, "symmetry": "B1", "allowed_in": "Raman and infrared", "gruneisen_parameter": null, "slope_cm-1_per_GPa": null, "kinetic_energy_and_motion": "Ag 37%, Cd 33%"}, {"frequency_cm-1": 29, "symmetry": "B2", "allowed_in": "Raman and infrared", "gruneisen_parameter": null, "slope_cm-1_per_GPa": null, "kinetic_energy_and_motion": "Ag 52%, Cd 26%, Se 15%"}, {"frequency_cm-1": 34, "symmetry": "A2", "allowed_in": "Raman", "gruneisen_parameter": null, "slope_cm-1_per_GPa": null, "kinetic_energy_and_motion": "Ag 82%"}, {"frequency_cm-1": 53, "symmetry": "B2", "allowed_in": "Raman and infrared", "gruneisen_parameter": -0.7, "slope_cm-1_per_GPa": -0.7, "kinetic_energy_and_motion": "Ag 68%, Se 16%, Sn 15%"}, {"frequency_cm-1": 60, "symmetry": "A1", "allowed_in": "Raman and infrared", "gruneisen_parameter": -1.0, "slope_cm-1_per_GPa": -1.1, "kinetic_energy_and_motion": "Cd 53%, Sn 27%"}, {"frequency_cm-1": 61, "symmetry": "B1", "allowed_in": "Raman and infrared", "gruneisen_parameter": 0.1, "slope_cm-1_per_GPa": 0.2, "kinetic_energy_and_motion": "Ag 70%, Sn 15%"}, {"frequency_cm-1": 114, "symmetry": "B2", "allowed_in": "Raman and infrared", "gruneisen_parameter": 1.4, "slope_cm-1_per_GPa": 2.7, "kinetic_energy_and_motion": "Cd 33%, Ag 29%, Sn 19%"}, {"frequency_cm-1": 117, "symmetry": "A1", "allowed_in": "Raman and infrared", "gruneisen_parameter": 2.2, "slope_cm-1_per_GPa": 4.6, "kinetic_energy_and_motion": "Ag 66%"}, {"frequency_cm-1": 126, "symmetry": "B1", "allowed_in": "Raman and infrared", "gruneisen_parameter": 2.0, "slope_cm-1_per_GPa": 4.5, "kinetic_energy_and_motion": "Ag 35%, Cd 27%, Se 19%"}, {"frequency_cm-1": 139, "symmetry": "B1", "allowed_in": "Raman and infrared", "gruneisen_parameter": 1.6, "slope_cm-1_per_GPa": 3.8, "kinetic_energy_and_motion": "Se 48%, Ag 23%, Sn 20%"}, {"frequency_cm-1": 158, "symmetry": "A2", "allowed_in": "Raman", "gruneisen_parameter": 1.9, "slope_cm-1_per_GPa": 5.3, "kinetic_energy_and_motion": "Se 84%"}, {"frequency_cm-1": 170, "symmetry": "B2", "allowed_in": "Raman and infrared", "gruneisen_parameter": 1.9, "slope_cm-1_per_GPa": 5.7, "kinetic_energy_and_motion": "Se 70%, Cd 23%"}, {"frequency_cm-1": 179, "symmetry": "A1", "allowed_in": "Raman and infrared", "gruneisen_parameter": 1.44, "slope_cm-1_per_GPa": 4.5, "kinetic_energy_and_motion": "Se 79%, Cd 18%"}, {"frequency_cm-1": 216, "symmetry": "A1", "allowed_in": "Raman and infrared", "gruneisen_parameter": 1.13, "slope_cm-1_per_GPa": 4.3, "kinetic_energy_and_motion": "Se 72%, Sn 22%"}, {"frequency_cm-1": 218, "symmetry": "B2", "allowed_in": "Raman and infrared", "gruneisen_parameter": 1.84, "slope_cm-1_per_GPa": 7.1, "kinetic_energy_and_motion": "S 47%, Sn 25%, Se 19%; stretches Ag–S"}, {"frequency_cm-1": 235, "symmetry": "B2", "allowed_in": "Raman and infrared", "gruneisen_parameter": 1.8, "slope_cm-1_per_GPa": 7.4, "kinetic_energy_and_motion": "Se 38%, S 36%, Sn 20%; stretches Ag–S"}, {"frequency_cm-1": 244, "symmetry": "B1", "allowed_in": "Raman and infrared", "gruneisen_parameter": 1.94, "slope_cm-1_per_GPa": 8.3, "kinetic_energy_and_motion": "S 84%"}, {"frequency_cm-1": 255, "symmetry": "A1", "allowed_in": "Raman and infrared", "gruneisen_parameter": 1.46, "slope_cm-1_per_GPa": 6.6, "kinetic_energy_and_motion": "S 89%"}, {"frequency_cm-1": 261, "symmetry": "A2", "allowed_in": "Raman", "gruneisen_parameter": 1.95, "slope_cm-1_per_GPa": 9.0, "kinetic_energy_and_motion": "S 93%; stretches Ag–S"}, {"frequency_cm-1": 317, "symmetry": "B1", "allowed_in": "Raman and infrared", "gruneisen_parameter": 1.28, "slope_cm-1_per_GPa": 7.1, "kinetic_energy_and_motion": "S 81%, Sn 18%; stretches Sn–S"}, {"frequency_cm-1": 324, "symmetry": "A1", "allowed_in": "Raman and infrared", "gruneisen_parameter": 1.24, "slope_cm-1_per_GPa": 7.1, "kinetic_energy_and_motion": "S 87%; stretches Sn–S"}], "bulk_modulus_GPa": 57, "percent_change_of_axes_for_1_percent_of_volume": {"a": 0.39, "b": 0.3, "c": 0.32}}, "structure": {"cell": {"a": 8.147, "b": 8.372, "c": 12.096}, "sites": [["Ag", "8b", 0.25, 0.25, 0], ["Cd", "4a", 0, 0, 0.2307], ["Sn", "4a", 0, 0, 0.7364], ["Se", "8c", 0, 0.2445, 0.8604], ["S", "8d", 0.2376, 0, 0.6143]], "relaxed_in": "r²SCAN+rVV10", "starting_structure": "a calculated one from the Open Quantum Materials Database"}, "ground_state": {"method": "r²SCAN+rVV10", "program": "dft", "energy_above_hull_meV_per_atom": 24, "magnetic_order": "none"}, "notes_on_the_results": {"notes": ["A separate calculation of its harmonic spectrum, by frozen waves, found no imaginary mode at its own wavevectors."]}, "run_times": {"this_property": ["r²SCAN+rVV10 relaxation in a fixed cell, 6 runs (8 atoms, 180 k-points): from 9 s (1 step) to 22 s (5 steps) on 16 vCPUs (AMD EPYC), summing to 92 s.", "r²SCAN+rVV10 finite-difference Γ-point phonons with their ground state, 4 runs (8 atoms): from 1.9 min (180 k-points) to 6.5 min (768 k-points) on 16 vCPUs (AMD EPYC), summing to 19 min.", "Together these used 5.4 vCPU-hours."]}}